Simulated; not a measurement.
{"formula": "AgMgZnF6", "space_group": "C2/c", "property": "relaxed structure and formation energy", "method": {"name": "r²SCAN", "program": "dft", "known_error": "On oxides and halides in our tests, it missed measured formation enthalpies by 0.07 eV per atom and volumes by 1% on average. Its competing phases and elements may have used any of our builds. Put on one zero, their energies agreed within 0.13 meV per atom in nine of ten, but about one magnetic run in fifty ended in another state."}, "notes": ["A learned potential took the relaxation's first steps, and DFT finished it. No distortion of lower symmetry was looked for, except any that an order of spins or orbitals brings, so the crystal may be unstable against one.", "The hull is built from a list of measured and predicted phases of these elements, in the same method. Most of those were relaxed by a learned potential and then loosely by DFT, which in a few left the potential's cell as it was.", "In our tests the cohesive energies of 22 transition metals missed by 0.4 eV per atom on average, and a compound carries its elements' errors in proportion.", "A label such as F1 counts that element's sites, in the structure's order.", "The formation energy is relative to fcc Ag, hcp Mg, hcp Zn and F₂ molecules.", "Our list of phases has no other structure of this formula, so none was compared.", "Its gap is called direct or indirect in the zone of the magnetic cell, which is twice as large as the crystal's primitive cell and folds its bands.", "r²SCAN can choose the wrong magnetic order, or give one to a crystal that really has none."], "caution": "Some of these results are doubtful; see the notes after them.", "values": {"formation_energy_eV_per_atom": -2.538, "energy_above_hull_meV_per_atom": 47, "cohesive_energy_eV_per_atom": 3.8, "band_gap_eV": 0.91, "gap_is_direct": false, "least_direct_gap_eV": 0.96, "density_g_per_cm3": 4.61, "volume_Å3_per_atom": 12.46, "magnetic_order": "antiferromagnetic", "kind_of_order_is_decided_in_this_method": true, "net_moment_μB_per_formula_unit": 0.0, "dimensions_of_bonding": 3, "is_polar": false, "nearest_neighbours_Å": {"Zn–F": 1.94, "Mg–F": 1.95, "Ag–F": 2.12}, "neighbours": {"Ag": "6 F (2 at 2.12, 2 at 2.16 and 2 at 2.51 Å) [AgF₆ octahedron, uneven bonds, angles 87 to 93°]", "Mg": "6 F (2 at 1.95, 2 at 1.99 and 2 at 2.01 Å) [MgF₆ octahedron, angles 83 to 96°]", "Zn": "6 F (2 at 1.94, 2 at 2.06 and 2 at 2.09 Å) [ZnF₆ octahedron, angles 80 to 97°]", "F1": "1 Mg at 1.99 Å, 1 Zn at 2.06 Å and 1 Ag at 2.16 Å", "F2": "1 Mg at 2.01 Å, 1 Zn at 2.09 Å and 1 Ag at 2.12 Å", "F3": "1 Zn at 1.94 Å, 1 Mg at 1.95 Å and 1 Ag at 2.51 Å"}, "shortest_distances_of_other_pairs_Å": {"Mg–Zn": 3.01, "Ag–Mg": 3.71, "Ag–Zn": 3.76}, "lowest_mixture_of_other_formulas": [{"formula": "AgF2", "space_group": "Pbca", "share_of_atoms": 0.333, "formation_energy_eV_per_atom": -1.328, "structure_is_from": "the Materials Project"}, {"formula": "MgF2", "space_group": "P4_2/mnm", "share_of_atoms": 0.333, "formation_energy_eV_per_atom": -3.835, "structure_is_from": "the Materials Project"}, {"formula": "ZnF2", "space_group": "P4_2/mnm", "share_of_atoms": 0.333, "formation_energy_eV_per_atom": -2.591, "structure_is_from": "the Materials Project"}], "energy_above_that_mixture_meV_per_atom": 47}, "structure": {"cell": {"a": 5.16, "b": 9.247, "c": 9.407, "beta": 91.7}, "sites": [["Ag", "4a", 0, 0, 0], ["Mg", "4e", 0, 0.3504, 0.25], ["Zn", "4e", 0, 0.6827, 0.25], ["F", "8f", 0.1575, 0.4879, 0.8629], ["F", "8f", 0.1826, 0.1537, 0.869], ["F", "8f", 0.1876, 0.2019, 0.3577]], "relaxed_in": "r²SCAN", "before_relaxation": {"source": "a calculated one from the Alexandria database", "space_group": "P-31c", "cell": {"a": 5.335, "c": 9.496}, "sites": [["Ag", "2b", 0, 0, 0], ["Mg", "2c", "1/3", "2/3", 0.25], ["Zn", "2d", "2/3", "1/3", 0.25], ["F", "12i", 0.0048, 0.3558, 0.1374]]}}, "notes_on_the_results": {"notes": ["The crystal's relaxation began in space group P-31c with 18 atoms in the primitive cell, and didn't keep that symmetry.", "Through its 6 F, Ag shares corners with 6 Mg and 6 Zn. Through its 6 F, Mg shares edges with 3 Zn, and corners with 6 Ag. Through its 6 F, Zn shares edges with 3 Mg, and corners with 6 Ag.", "Against the structure on which the magnetic orders were first compared, the lowest one's relaxation strains the crystal by up to 2.2% and shifts atoms by up to 0.24 Å.", "Without a U, the gap in r²SCAN of a compound with moments on an open d shell can be several times too narrow."]}, "run_times": {"relaxation_and_ground_state": ["The learned potential PET-MAD, first guess at the structure, which DFT may not use (18 atoms): 11 s on 4 vCPUs (Intel Xeon).", "r²SCAN single point, 4 runs (18 atoms): from 11 s (150 k-points, light settings) to 17 s (150 k-points, spin-polarised, light settings) on 4 vCPUs (AMD EPYC), summing to 54 s.", "r²SCAN single point, 22 runs (spin-polarised): from 6 s (18 atoms, 96 k-points, light settings) to 3.5 min (72 atoms, 192 k-points) on 16 vCPUs (AMD EPYC), summing to 16 min.", "r²SCAN relaxation, 4 runs (spin-polarised): from 13 s (18 atoms, 196 k-points, 5 steps) to 3.7 min (72 atoms, 48 k-points, 11 steps) on 16 vCPUs (AMD EPYC), summing to 6.1 min.", "r²SCAN single point with band energies, 2 runs (36 atoms, 384 k-points, spin-polarised): 86 s (bands at 20 k-points) and 2.4 min (bands at 120 k-points) on 16 vCPUs (AMD EPYC).", "Together these used 7.1 vCPU-hours."]}}